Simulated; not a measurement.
{"formula": "Pd2Br6Cl", "space_group": "C2/c", "property": "relaxed structure and formation energy", "method": {"name": "r²SCAN+rVV10", "program": "dft", "known_error": "On compounds with a large volume per atom in our tests, it missed measured formation enthalpies by 0.06 eV per atom and volumes by 1.7% on average. Its competing phases and elements may have used any of our builds. Put on one zero, their energies agreed within 0.13 meV per atom in nine of ten, but about one magnetic run in fifty ended in another state."}, "notes": ["The hull is built from a list of measured and predicted phases of these elements, in the same method. Most of those were relaxed by a learned potential and then loosely by DFT, which in a few left the potential's cell as it was.", "In our tests the cohesive energies of 22 transition metals missed by 0.4 eV per atom on average, and a compound carries its elements' errors in proportion.", "A label such as Br1 counts that element's sites, in the structure's order.", "The formation energy is relative to fcc Pd (ferromagnetic in r²SCAN+rVV10, unlike the real metal; the moments lower that metal by about 10 meV per Pd atom), solid Br₂ and Cl₂ molecules.", "Our list of phases has no other structure of this formula, so none was compared.", "Its gap is called direct or indirect in the zone of the magnetic cell, which is twice as large as the crystal's primitive cell and folds its bands.", "r²SCAN+rVV10 can choose the wrong magnetic order, or give one to a crystal that really has none."], "caution": "Some of these results are doubtful; see the notes after them.", "structure": {"cell": {"a": 14.82, "b": 10.729, "c": 6.751, "beta": 112.18}, "sites": [["Pd", "8f", 0.242, 0.0827, 0.4859], ["Br", "8f", 0.133, 0.0717, 0.046], ["Br", "8f", 0.1435, 0.2536, 0.5457], ["Br", "8f", 0.1575, 0.4182, 0.093], ["Cl", "4e", 0, 0.5947, 0.25]], "relaxed_in": "r²SCAN+rVV10", "before_relaxation": {"source": "a calculated one from the Alexandria database", "space_group": "C2/c", "cell": {"a": 15.856, "b": 11.144, "c": 6.967, "beta": 113.67}, "sites": [["Pd", "8f", 0.2489, 0.0851, 0.4974], ["Br", "8f", 0.1488, 0.0658, 0.0597], ["Br", "8f", 0.1502, 0.2499, 0.5389], ["Br", "8f", 0.1543, 0.4277, 0.0802], ["Cl", "4e", 0, 0.5948, 0.25]]}}, "values": {"formation_energy_eV_per_atom": -0.271, "energy_above_hull_meV_per_atom": 87, "cohesive_energy_eV_per_atom": 2.39, "band_gap_eV": 0.24, "gap_is_direct": true, "least_direct_gap_eV": 0.24, "density_g_per_cm3": 4.86, "volume_Å3_per_atom": 27.61, "magnetic_order": "antiferromagnetic", "kind_of_order_is_decided_in_this_method": false, "net_moment_μB_per_formula_unit": 0.0, "dimensions_of_bonding": 3, "is_polar": false, "nearest_neighbours_Å": {"Pd–Br": 2.45, "Br–Cl": 2.6}, "neighbours": {"Pd": "6 Br at 2.45 to 2.80 Å [PdBr₆ octahedron, uneven bonds, angles 84 to 95°]", "Br1": "2 Pd at 2.45 and 2.80 Å (93° apart)", "Br2": "2 Pd at 2.47 and 2.51 Å (93° apart)", "Br3": "2 Pd at 2.49 and 2.67 Å and 1 Cl at 2.60 Å", "Cl": "2 Br at 2.60 Å (174° apart)"}, "shortest_distances_of_other_pairs_Å": {"Pd–Pd": 3.6}, "lowest_mixture_of_other_formulas": [{"formula": "PdBr3", "space_group": "C2/c", "share_of_atoms": 0.741, "formation_energy_eV_per_atom": -0.351, "structure_is_by_analogy": true}, {"formula": "PdCl3", "space_group": "C2/c", "share_of_atoms": 0.148, "formation_energy_eV_per_atom": -0.661, "structure_is_by_analogy": true}, {"formula": "Br2", "share_of_atoms": 0.111}], "energy_above_that_mixture_meV_per_atom": 87}, "notes_on_the_results": {"notes": ["DFT reaches this structure both by itself and after a learned potential has taken the relaxation's first steps. No distortion of lower symmetry was looked for, except any that an order of spins or orbitals brings, so the crystal may be unstable against one.", "The magnetic order is undecided, since the lowest states are too close to rank with confidence.", "The gap depends on the order: in r²SCAN+rVV10 and on the same k-points, another state, with a net moment of 1.0 μB per formula unit, has a gap that is 0.07 eV narrower.", "In r²SCAN+rVV10, a gap as narrow as this crystal's is often half the real one, or less."]}, "run_times": {"relaxation_and_ground_state": ["The learned potential PET-MAD, first guess at the structure, which DFT may not use (18 atoms): 20 s on 4 vCPUs (AMD EPYC).", "r²SCAN+rVV10 single point, 21 runs (spin-polarised): from 9 s (18 atoms, 32 k-points, light settings) to 92 s (36 atoms, 48 k-points) on 16 vCPUs (Intel Xeon), summing to 9.2 min.", "r²SCAN+rVV10 single point (18 atoms, 30 k-points, light settings): 25 s on 4 vCPUs (Intel Xeon).", "r²SCAN+rVV10 relaxation, 4 runs (18 atoms, spin-polarised): from 16 s (36 k-points, 2 steps) to 78 s (80 k-points, 12 steps) on 16 vCPUs (Intel Xeon), summing to 2.2 min.", "r²SCAN+rVV10 single point with band energies, 2 runs (36 atoms, 48 k-points, spin-polarised): 76 s (bands at 15 k-points) and 4.1 min (bands at 107 k-points) on 16 vCPUs (Intel Xeon).", "Together these used 4.5 vCPU-hours."]}}